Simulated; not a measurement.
{"formula": "TiNi2Ru", "space_group": "P4/mmm", "property": "electric field gradients and quadrupole couplings", "method": {"name": "r²SCAN", "program": "our DFT code", "known_error": "In our tests on 74 crystals, none a known magnet or with a U, 83 quadrupole couplings lay typically 10% from the measured ones, but small ones can be far off, and in four salts with nearly degenerate d orbitals Fe's Mössbauer splittings were mostly 1.6 to 3 times too large."}, "notes": ["The gradients are for atoms at rest. Vzz is the tensor's principal value of largest size. A coupling is the size of eQVzz/h, for the isotope's tabulated quadrupole moment Q (Stone, IAEA, INDC(NDS)-0833, 2021).", "The gradient at Ni is less sure than the known error says. In our repeats of gradients over 0.3 × 10²¹ V/m² that passed our other checks, our DFT code's and VASP's sizes differed by over a quarter at 17 of 48 sites of Ni and 12 of 44 of Ir, against 4% of all others.", "The gradients are those of the magnetic state, whose order, uneven filling of the orbitals or slight distortion can give a site a gradient or an asymmetry that the structure's symmetry forbids. Where it makes a site's atoms differ, the largest is given. An NQR line leaves out the hyperfine field of that order, which would split it.", "The remaining notes are on the crystal's structure and ground state.", "r²SCAN can give a metal moments that are too large, or that the real one lacks, and can choose the wrong order."], "caution": "Some of these results are doubtful; see the notes after them.", "values": {"sites": {"Ti": {"Vzz_1e21_V_per_m2": 1.28, "asymmetry": 0.0, "Vzz_axis": "along c", "isotope": "49Ti", "quadrupole_coupling_size_MHz": 7.62, "highest_NQR_line_MHz": 1.63}, "Ni": {"Vzz_1e21_V_per_m2": 2.14, "asymmetry": 0.17, "isotope": "61Ni", "quadrupole_coupling_size_MHz": 8.37, "highest_NQR_line_MHz": 4.21}, "Ru": {"Vzz_1e21_V_per_m2": -6.02, "asymmetry": 0.0, "isotope": "101Ru", "quadrupole_coupling_size_MHz": 66.9, "highest_NQR_line_MHz": 20.1}}}, "structure": {"cell": {"a": 3.614, "c": 3.788}, "sites": [["Ti", "1a", 0, 0, 0], ["Ni", "2e", 0, 0.5, 0.5], ["Ru", "1c", 0.5, 0.5, 0]], "relaxed_in": "r²SCAN", "starting_structure": "a calculated one from the Alexandria database"}, "ground_state": {"method": "r²SCAN", "program": "our DFT code", "energy_above_hull_meV_per_atom": 70, "magnetic_order": "ferromagnetic"}, "notes_on_the_results": {"notes": ["At Ni and Ru, a coarser mesh of k-points may change the gradient by up to a quarter, or by 0.04 × 10²¹ V/m² where it is small.", "The remaining notes are on the crystal's structure and ground state.", "The ground state leaves out spin–orbit coupling, which is strong on Ru, and can change or remove the moments, and with them the order and any gap."]}, "run_times": {"this_property": ["Our DFT code, r²SCAN single point with electric field gradients, 2 runs (4 atoms, spin-polarised): 65 s (7,680 k-points) and 2.1 min (20,328 k-points) on 16 vCPUs (Intel Xeon)."]}}